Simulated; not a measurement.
{"formula": "BPSe4", "space_group": "I-4", "property": "Seebeck coefficient against doping and temperature", "of": {"carriers": "electrons"}, "method": {"name": "Boltzmann equation at a constant relaxation time, on HSE06's bands with spin–orbit coupling, as our own script fitted them to its levels and r²SCAN's", "program": "The DFT code and BoltzTraP2 26.3.1", "known_error": "In our only tests with gaps over 1 eV in r²SCAN, on three oxides and TiCoSb, whose gaps reach 2.2 eV, it fell short of all 14 measured coefficients, typically by a third."}, "notes": ["Each mass is that of one parabolic band with as many electrons and the same conductivity or Seebeck coefficient.", "The values without an axis are for grains of all orientations side by side.", "While one sign of carrier conducts, the coefficient depends on how the relaxation time changes with energy, and not on its length. The second set of values has scattering in proportion to the density of states, which in doped crystals missed measurements by more, nearly always falling short, and sometimes had the wrong sign.", "The highest power factor is sought among the dopings of 10¹⁷ to 10²¹ per cm³ that give the coefficient the carriers' own sign, and leave the Fermi level within 0.5 eV of the gap.", "Doping only moves the Fermi level in the static crystal's bands, which is crude at 10²¹ per cm³. Phonon drag and polarons are left out, and whether the crystal can be so doped or so heated isn't calculated.", "The remaining notes are on the crystal's structure and ground state.", "The gap in r²SCAN is typically 20 to 30% too narrow, by our tests."], "values": {"net_doping_per_cm3": [1e+18, 1e+19, 1e+20, 1e+21], "seebeck_coefficient_microvolt_per_K": {"300 K": [-498, -302, -124, -26], "600 K": [-582, -385, -194, -53], "900 K": [-631, -433, -239, -79]}, "seebeck_coefficient_with_scattering_by_density_of_states_microvolt_per_K": {"300 K": [-459, -264, -95, -7], "600 K": [-541, -344, -156, -17], "900 K": [-586, -388, -194, -29]}, "seebeck_coefficient_by_axis_microvolt_per_K": {"a": {"300 K": [-499, -302, -124, -27], "600 K": [-583, -386, -195, -54], "900 K": [-632, -434, -240, -81]}, "c": {"300 K": [-497, -301, -123, -26], "600 K": [-582, -384, -193, -52], "900 K": [-630, -432, -238, -77]}}, "conductivity_over_relaxation_time_1e18_per_ohm_m_s": {"300 K": [0.028, 0.28, 2.9, 25], "600 K": [0.028, 0.28, 2.8, 24], "900 K": [0.028, 0.28, 2.7, 23]}, "conductivity_over_relaxation_time_by_axis_1e18_per_ohm_m_s": {"a": {"300 K": [0.023, 0.23, 2.4, 21], "600 K": [0.024, 0.24, 2.4, 20], "900 K": [0.023, 0.23, 2.3, 19]}, "c": {"300 K": [0.038, 0.39, 3.9, 33], "600 K": [0.038, 0.38, 3.8, 32], "900 K": [0.037, 0.37, 3.7, 30]}}, "undoped_seebeck_coefficient_microvolt_per_K": {"900 K": 198}, "undoped_seebeck_coefficient_with_scattering_by_density_of_states_microvolt_per_K": {"900 K": 566}, "undoped_seebeck_coefficient_by_axis_microvolt_per_K": {"a": {"900 K": 244}, "c": {"900 K": 138}}, "undoped_conductivity_over_relaxation_time_1e18_per_ohm_m_s": {"900 K": 2.3e-05}, "undoped_conductivity_over_relaxation_time_by_axis_1e18_per_ohm_m_s": {"a": {"900 K": 1.9e-05}, "c": {"900 K": 2.9e-05}}, "undoped_carriers_of_each_sign_per_cm3": {"900 K": 340000000000000.0}, "fermi_level_above_the_conduction_band_bottom_eV": {"300 K": [-0.08, -0.02, 0.07, 0.35], "600 K": [-0.22, -0.1, 0.04, 0.34], "900 K": [-0.38, -0.2, 0.0, 0.32]}, "conductivity_mass_in_electron_masses": {"300 K": [0.99, 0.99, 0.98, 1.1], "600 K": [0.99, 0.99, 0.99, 1.2], "900 K": [1.0, 1.0, 1.0, 1.2]}, "seebeck_mass_in_electron_masses": {"300 K": [1.0, 1.0, 1.0, 0.88], "600 K": [1.0, 1.0, 0.98, 0.9], "900 K": [0.97, 0.97, 0.96, 0.92]}, "highest_power_factor_over_relaxation_time_1e10_W_per_m_K2_s": {"300 K": 4.4, "600 K": 11, "900 K": 19}, "doping_at_that_power_factor_per_cm3": {"300 K": 8e+19, "600 K": 2e+20, "900 K": 3e+20}, "seebeck_coefficient_at_that_power_factor_microvolt_per_K": {"300 K": -136, "600 K": -145, "900 K": -153}, "gap_of_these_bands_eV": 1.95}, "structure": {"cell": {"a": 5.707, "c": 8.546}, "sites": [["B", "2a", 0, 0, 0], ["P", "2c", 0, 0.5, 0.25], ["Se", "8g", 0.2113, 0.234, 0.1181]], "relaxed_in": "r²SCAN", "starting_structure": "a calculated one from the Open Quantum Materials Database"}, "ground_state": {"method": "r²SCAN", "program": "dft", "energy_above_hull_meV_per_atom": 22, "magnetic_order": "none"}, "notes_on_the_results": {"notes": ["The bands are r²SCAN's, corrected by a fit to HSE06's own levels at 44 k-points. Near the edges the fit misses a point that is left out of it by about 2 meV, on average.", "The bands have a gap of 1.95 eV, against a gap of 1.46 eV in r²SCAN with spin–orbit coupling.", "Within 0.3 eV of their bottom, the conduction bands have minima at the zone-boundary point k = (0, 0, 1) (one valley). Here k is in the reciprocal axes of the conventional cell. Valleys with a barrier of under 15 meV between them count as one. Where two bands cross, the interpolation can make the crossing look like a valley.", "The sums count the calculated bands' states within 1.2 eV of the band edges, with BoltzTraP2's limit on the Fermi function's argument (fd._FD_XMAX) set to 60. For the second set, our script finds the mean squared velocity at each energy in bins of 0.005 meV, on up to eight randomly shifted k-meshes.", "BoltzTraP2 interpolated the bands from 183 k-points that symmetry leaves distinct, and misses further points near the edges by about 1 meV. As a check, the sums were repeated with those further points in the interpolation, with other random shifts. That changes the given tables of Seebeck coefficients and conductivities by 3% or less, with a coefficient's size taken as at least 86 μV/K and at most 500.", "The undoped values hang on the gap, and the coefficient above all on the assumption that electrons and holes have the same relaxation time. At 900 K they hold only for a perfect crystal, since a real one's defects can outnumber so few carriers. At 300 and 600 K so few carriers cross the gap that they aren't given."]}, "run_times": {"this_property": ["r²SCAN+SOC single point with band energies, 3 runs (6 atoms, 4×4×4 k-mesh): from 9 s (bands at 100 k-points) to 18 s (bands at 55 k-points) on 16 vCPUs, summing to 45 s.", "r²SCAN+SOC single point with band energies, 3 runs (6 atoms, 4×4×4 k-mesh): from 17 s (bands at 14 k-points) to 20 s (bands at 4 k-points) on 4 vCPUs (Intel Xeon), summing to 55 s.", "Gaussian-process model of a hybrid's correction to the bands, 3 runs: 1 s each on 4 vCPUs (AMD EPYC), summing to 3 s.", "HSE06+SOC single point with band energies, 2 runs (6 atoms, 4×4×4 k-mesh, light settings): 50 s (bands at 18 k-points) and 2.1 min (bands at 12 k-points) on 16 vCPUs.", "BoltzTraP2, band interpolation and Boltzmann transport, 2 runs (6 atoms, 12 bands): 19 s (223 irreducible k-points) and 20 s (183 irreducible k-points) on 4 vCPUs (AMD EPYC).", "BoltzTraP2, band interpolation and search for valleys (6 atoms, 12 bands, 183 irreducible k-points): 2 s on 4 vCPUs (AMD EPYC).", "Together these used 66 vCPU-minutes."]}}